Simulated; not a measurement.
{"material": "amorphous As₂₄Te₇₆", "family": "infrared chalcogenide glasses", "design": {"base": "Te", "second": "As", "second_percent": 24, "third": null, "third_percent": 0, "fourth": null, "fourth_percent": 0}, "nominal_atomic_percent": {"As": 24.0, "Te": 76.0}, "method": "One cell of this glass. A learned potential (a NEP) made a melt of about 100 atoms at 1400 K. The DFT code then cooled it on r²SCAN+rVV10's own forces, from 1200 to 300 K at 14 K/ps under 0.3 GPa, at Γ, with large-core PAW datasets, a cutoff of 300 eV, a smearing of 0.15 eV, steps of 12 fs and a loose convergence of the electrons. It then relaxed the atoms and the volume at 0 K, with its usual datasets. One cell's values scatter about the glass's. The load was chosen to bring six trial glasses near their measured densities when a learned potential cooled them. So fast a quench leaves more disorder than a real glass has, and the composition may really crystallise or unmix. The DFT code calculated the cells in r²SCAN+rVV10 at Γ, without spin. A cell counts as relaxed if no force is over 0.15 eV/Å. A learned potential proposes how the ions follow a strain or a field, and directions in which it slides are pinned. That can leave one cell's modulus a fifth too high. The moduli are Voigt's averages, an upper bound. Neighbours are counted within 0.4 Å of the sum of their covalent radii but not across four-membered rings, and their means are over the atoms. The mean bond length averages each kind of bond's median. The formation energy is from the elements' crystals, in the same build and at the same cutoff but on their own k-meshes, with no correction. The electrons' responses are plain r²SCAN's. ε∞ and the Born charges are by perturbation theory, on a shifted 2×2×2 mesh. The spectrum is the DFT code's, of independent electrons on a 2×2×2 mesh, with the empty bands raised by HSE06's shift. Tauc's line is fitted where α is 100,000 to 400,000 per cm. The index is at 1550 nm, from that spectrum alone. The index leaves out the defects' absorption, below the Tauc gap or under 0.25 eV in r²SCAN. From that cut up to the foot of the range of Tauc's fit, or to 0.2 eV above the cut if that is higher, ε₂ is capped by a curve of Tauc's form, (1 − cut/E)², which is scaled to meet the spectrum there, so that ε₂ falls to zero with no step. That shape is a choice. The cut, and the share of ε₂ that the cap keeps, are the whole glass's. A nearly gapless cell's index can be a fifth from the others'. In plain r²SCAN this cell's gap is 0.73 eV at Γ, but 0.58 eV on the spectrum's mesh, so a gap at Γ overstates its band gap.", "check_against_measurements": "None of these values has been checked against measurements.", "atoms_in_the_cell": {"As": 24, "Te": 76}, "density_g_per_cm3": 5.49, "youngs_modulus_gpa": null, "mean_coordination": 2.36, "mean_bond_length_angstrom": 2.714, "formation_energy_ev_per_atom": 0.112, "static_dielectric_constant": 31.49, "refractive_index": 4.292, "tauc_gap_ev": 0.826, "bulk_modulus_gpa": null, "shear_modulus_gpa": null, "electronic_dielectric_constant": 16.557, "hse06_gap_between_levels_at_gamma_ev": 1.027, "failures": [], "structure_relaxed_by_dft": {"cubic_cell_side_angstrom": 15.15, "positions_angstrom": {"As": [[11.019, 2.85, 4.578], [10.582, 7.787, 11.882], [1.135, 3.874, 10.004], [9.442, 2.032, 2.873], [5.614, 7.848, 10.095], [8.995, 0.202, 8.316], [11.346, 4.685, 10.072], [10.113, 10.007, 12.981], [5.344, 11.317, 3.166], [13.119, 8.519, 5.876], [1.401, 11.356, 5.261], [0.71, 1.198, 13.811], [6.393, 13.51, 2.726], [14.912, 14.409, 10.878], [5.859, 10.615, 14.959], [0.555, 11.206, 7.573], [1.189, 3.58, 13.251], [12.5, 10.034, 13.708], [5.292, 13.812, 0.526], [10.595, 0.553, 6.483], [9.293, 10.195, 5.403], [9.168, 4.136, 11.134], [15.081, 2.525, 1.569], [13.02, 4.741, 11.908]], "Te": [[13.696, 9.666, 11.323], [8.204, 14.128, 11.316], [1.848, 1.679, 6.669], [8.359, 12.031, 1.797], [10.671, 0.832, 10.264], [7.187, 4.983, 4.828], [2.219, 9.087, 4.146], [6.636, 3.684, 0.957], [2.228, 0.373, 3.105], [5.385, 4.861, 7.051], [0.623, 7.688, 13.466], [4.852, 5.401, 14.431], [4.169, 2.246, 5.003], [3.799, 0.837, 0.906], [3.336, 7.776, 13.021], [5.28, 11.479, 5.796], [14.795, 6.019, 10.412], [10.006, 11.17, 10.593], [0.831, 4.115, 7.389], [6.738, 9.825, 8.808], [8.541, 12.375, 6.698], [4.745, 6.264, 3.352], [12.088, 4.852, 3.226], [3.075, 12.048, 2.072], [2.88, 10.765, 8.721], [10.652, 8.185, 2.516], [0.098, 9.323, 0.587], [3.237, 3.966, 3.036], [1.548, 11.348, 11.578], [12.163, 6.557, 13.613], [7.274, 8.698, 6.294], [11.083, 7.049, 8.924], [10.628, 12.844, 3.207], [4.094, 13.454, 8.963], [3.792, 7.124, 6.004], [9.927, 2.853, 13.348], [7.129, 8.292, 14.904], [3.851, 3.153, 13.14], [12.756, 2.282, 8.829], [4.051, 13.982, 6.202], [8.318, 6.435, 12.151], [14.159, 11.177, 4.223], [5.883, 10.88, 12.338], [2.053, 0.404, 11.643], [3.194, 7.357, 8.996], [6.308, 0.888, 12.121], [7.278, 2.133, 7.867], [15.019, 14.382, 1.869], [5.218, 1.1, 9.502], [12.633, 11.931, 10.189], [11.52, 10.672, 1.52], [8.81, 0.025, 4.561], [7.412, 0.334, 15.087], [12.855, 12.629, 14.021], [11.988, 6.165, 6.41], [7.868, 7.852, 2.366], [11.266, 13.195, 7.044], [12.818, 2.817, 0.272], [0.454, 12.307, 14.144], [14.423, 0.057, 8.373], [11.241, 9.862, 7.177], [3.56, 4.807, 10.327], [13.598, 0.922, 12.494], [7.002, 5.807, 9.196], [9.448, 3.932, 6.4], [9.127, 4.565, 0.213], [14.85, 8.732, 7.87], [13.986, 7.46, 2.237], [3.372, 9.836, 0.228], [14.444, 3.63, 3.928], [11.361, 0.771, 1.505], [0.66, 6.768, 4.25], [0.674, 4.788, 0.334], [13.832, 13.924, 4.294], [3.828, 12.851, 12.233], [8.745, 13.279, 14.014]]}}, "notes_on_the_results": {"why_null": "Values of youngs_modulus_gpa, bulk_modulus_gpa and shear_modulus_gpa that aren't known to be sound are left out."}, "run_times": ["melt and quench on a learned NEP in LAMMPS, and an anneal on PET-MAD-S 1.6, of which only 4 hot melts are used here, 6 runs (100 atoms): 1,026 to 1,107 s each on 4 vCPUs (AMD EPYC).", "r²SCAN+rVV10 dynamics in the DFT code, for one of a quench's four stages, 16 runs (100 atoms): 150 to 212 s each on one H200.", "r²SCAN+rVV10 relaxation, 4 runs (100 atoms): 163 to 483 s each on 8 vCPUs (AMD EPYC).", "r²SCAN optical spectrum and HSE06 levels in the DFT code, 4 runs (100 atoms): 212 to 269 s each on 16 vCPUs (AMD EPYC, Intel Xeon).", "r²SCAN+rVV10 elastic constants in the DFT code, with the ions' moves proposed by the learned potential PET-MAD-S 1.6, 4 runs (100 atoms): 321 to 893 s each on 16 vCPUs (AMD EPYC, Intel Xeon).", "r²SCAN response to a field in the DFT code, 4 runs (100 atoms): 413 to 1,176 s each on 16 vCPUs (AMD EPYC, Intel Xeon).", "r²SCAN+rVV10 force constants in the DFT code, along moves proposed by the learned potential PET-MAD-S 1.6, 4 runs (100 atoms): 145 to 242 s each on 16 vCPUs (Intel Xeon)."]}